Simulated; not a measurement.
{"formula": "Ba3SrTc2N6", "space_group": "P-3m1", "property": "band gap", "method": {"name": "HSE06, without phonons or spin–orbit coupling, but for the values that name the coupling", "program": "dft", "known_error": "In our tests on 150 semiconductors to which it gave 1 to 4 eV, HSE06 missed the measured gap by 0.3 eV on average, and was up to about 1 eV too narrow in ionic ones."}, "values": {"band_gap_eV": 2.52, "gap_type": "direct", "valence_top_at": "A", "conduction_bottom_at": "A", "least_direct_gap_eV": 2.52, "band_gap_with_spin_orbit_eV": 2.49}, "structure": {"cell": {"a": 6.348, "c": 7.376}, "sites": [["Ba", "1a", 0, 0, 0], ["Ba", "2d", "1/3", "2/3", 0.2789], ["Sr", "1b", 0, 0, 0.5], ["Tc", "2d", "1/3", "2/3", 0.7628], ["N", "6i", 0.174, 0.826, 0.7304]], "relaxed_in": "r²SCAN", "starting_structure": "a calculated one from the Alexandria database"}, "ground_state": {"method": "r²SCAN", "program": "dft", "energy_above_hull_meV_per_atom": 8, "band_gap_eV": 1.7, "magnetic_order": "none"}, "notes_on_the_results": {"notes": ["The gap with spin–orbit coupling is HSE06's, less the 0.03 eV that the coupling takes from the gap in r²SCAN on this structure."]}, "run_times": {"this_property": ["HSE06 single point with band energies (12 atoms, 36 k-points, bands at 3 k-points): 16 s on 16 vCPUs (Intel Xeon).", "r²SCAN+SOC single point with band energies (12 atoms, 36 k-points, with a search for the band edges over many further k-points): 10 s on 16 vCPUs (Intel Xeon).", "Together these used 6.9 vCPU-minutes.", "Of these, the runs added for a study of the band edges with spin–orbit coupling (methods run: r²SCAN+SOC) used 2.7 vCPU-minutes.", "A calculation may also rest on runs that weren't added for it."]}}